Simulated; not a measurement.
{"title": "The residual resistivity of Al3Nb (D022) with Al on sites of Nb, 3.1 for each 100 of all its sites, which is 12% of its Nb sites", "composition, at.%": {"Al": 78.1, "Nb": 21.9}, "the perfect crystal": "Al3Nb (D022), I4/mmm (139)", "series": ["The residual resistivity of Al3Nb (D022) with Al on sites of Nb", "The residual resistivity of Al3Nb (D022) with defects, about 3 for each 100 of all the crystal's sites", "The residual resistivity of aluminides with Al on sites of the other element, about 3 for each 100 of all the crystal's sites"], "method": "The Kubo–Greenwood formula, summed by our own script on the levels and velocities of plane-wave PAW DFT in VASP 6.6.1, in r²SCAN, PBEsol and LDA, all on structures that PBEsol relaxed at 400 eV on 2×2×2 k-points. Each method has one self-consistent run on each cell, on 8 other inequivalent k-points, at 400 eV, with a Gaussian smearing of 0.1 eV and the PBE PAW datasets Al and Nb_pv. The runs have no spin, and no moments were tried. A periodic cell conducts perfectly by itself, so each one's conductivity, as a mean over directions, was summed with an added scattering rate η of 0.1 to 0.5 eV (a Lorentzian's half width), and fitted to 1/(ρ + aη) + cη. The result is the cells' mean ρ, and the extrapolation is our own. The atoms are at rest, so it leaves out phonons, as well as grain boundaries, surfaces, spin–orbit coupling and localisation beyond the cell.", "structures found by": "Three supercells of different shapes each had 144 Al and 48 Nb sites. In each, 6 random Nb atoms were replaced by Al. Each cell was shaken and relaxed on the learned potential PET-MAD, and PBEsol then relaxed its atoms and its cell. The disorder is frozen in, and wasn't annealed. We didn't calculate whether the crystal would hold so much, or would hold it in this form, so a real film may instead have other defects, clusters or a second phase.", "our tests": "We compared about 680 of our results with about 3 defects for each 100 sites, in PBEsol, with the dilute limit by another method and program, which they needn't match exactly. In hosts with ample carriers, about 530 defects with no spin gave a median of 0.99 times that limit, with four fifths between 0.78 and 1.22 times, and all between 0.3 and 2.5. Another 70 weak scatterers, whose limit is under 5 µΩ·cm, gave 0.8 to 2.3 times, and 34 that were run with spin 0.2 to 1.9. In semimetals and other hosts with few carriers, 46 gave 0.1 to 3.3 times. That leaves out the cases that we call unresolved and ten whose guests lay in another place, and no larger amount was compared. The functionals share these errors, so their spread is no bound on them.", "lab check": "This method narrowly passed its lab check on crystals. r²SCAN (or PBEsol, for three with moments) was off by a factor of 1.32 on average, where our limit for passing is 1.35, against the measured residual resistivities of 21 crystals with 2 to 26% of vacancies or solutes. It gave 0.6 to 1.3 times the measured value, but 3.5 times for one nitride whose perfect crystal is unstable. It put in the right order all ten pairs that differ only in amount, and whose measured values differ by over 20%. None had interstitials or exchanged atoms, and none was of NiAl, TiN, Ru, Mo, Rh or Ir.", "doubts": ["The perfect crystal should give zero, but gives 37 µΩ·cm in r²SCAN, 58 µΩ·cm in PBEsol and 57 µΩ·cm in LDA, as the fit can take low transitions between a crystal's own bands for scattering. This value may be too high by about as much.", "Some of these results are doubtful; see the notes after them."], "results": {"r²SCAN": {"the residual resistivity, in µΩ·cm": 298, "the same from each cell alone, µΩ·cm": [306, 328, 261], "the same from η of 0.2 to 0.6 eV, µΩ·cm": 329, "the same for the perfect crystal, which should give zero, µΩ·cm": 36.5, "states at the Fermi level, per eV and atom": 0.21, "the perfect crystal's states there": 0.14}, "PBEsol": {"the residual resistivity, in µΩ·cm": 281, "the same from each cell alone, µΩ·cm": [276, 319, 247], "the same from η of 0.2 to 0.6 eV, µΩ·cm": 311, "the same for the perfect crystal, which should give zero, µΩ·cm": 58.0, "states at the Fermi level, per eV and atom": 0.24, "the perfect crystal's states there": 0.15}, "LDA": {"the residual resistivity, in µΩ·cm": 282, "the same from each cell alone, µΩ·cm": [276, 322, 249], "the same from η of 0.2 to 0.6 eV, µΩ·cm": 312, "the same for the perfect crystal, which should give zero, µΩ·cm": 56.7, "states at the Fermi level, per eV and atom": 0.24, "the perfect crystal's states there": 0.15}}, "the methods' range, as % of their mean": 6, "the resistivity over the number of defects for each 100 of all the sites, µΩ·cm": {"r²SCAN": 95, "PBEsol": 90, "LDA": 90}, "each element's rough share of the states at the Fermi level within the atoms' spheres, in r²SCAN, %": {"Al": 23, "Nb": 77}, "the relaxed cells, in PBEsol": {"density, g/cm³": 4.35, "the perfect crystal's density, g/cm³": 4.6, "swelling over the perfect crystal with as many sites, % by volume (unsure by 0.5 points or more)": 0.8, "the largest principal strain of any cell against the perfect crystal, at equal volumes, % (unsure by up to 2 points)": 1.0, "rms move of the atoms from their sites, Å": 0.05, "shortest and typical distance from an atom of the first element to the nearest of the second, Å": {"Nb–Nb": [3.76, 3.81], "Nb–Al": [2.68, 2.71], "Al–Al": [2.67, 2.71]}}, "the first cell": {"vectors, Å": [[-7.706, 7.715, -8.498], [3.854, 11.568, 8.494], [11.569, 3.861, -8.504]], "atoms, Å": [["Al", 3.87, 11.56, -12.75], ["Al", -5.79, 7.71, -6.39], ["Al", 11.55, 5.77, -6.38], ["Al", -1.91, 9.63, -8.59], ["Al", 0.04, 9.61, -10.62], ["Al", -1.91, 11.56, -10.64], ["Al", 5.76, 1.98, -4.23], ["Al", -3.86, 7.72, -4.26], ["Al", -1.94, 7.71, -6.41], ["Al", -3.85, 9.61, -6.41], ["Al", 9.62, 9.65, -8.5], ["Al", -0.01, 5.8, -2.1], ["Al", -1.93, 7.72, -2.13], ["Al", -0.01, 7.73, -4.25], ["Al", 1.95, 7.72, -6.36], ["Al", 0.01, 9.6, -6.4], ["Al", 1.98, 9.61, -8.5], ["Al", 3.88, 9.63, -10.6], ["Al", 2.0, 11.56, -10.6], ["Al", 11.54, 7.7, -4.26], ["Al", -5.78, 11.52, -6.38], ["Al", 11.51, 9.65, -6.37], ["Al", 1.92, 5.8, 0.03], ["Al", 3.83, 5.79, -2.12], ["Al", 1.88, 7.74, -2.09], ["Al", 3.87, 7.73, -4.19], ["Al", 5.8, 7.73, -6.33], ["Al", 3.88, 9.64, -6.35], ["Al", 5.81, 9.64, -8.48], ["Al", 7.7, 9.66, -10.63], ["Al", 5.79, 11.58, -10.62], ["Al", -3.86, 11.56, -4.3], ["Al", -1.95, 11.55, -6.43], ["Al", 3.86, 5.78, 2.07], ["Al", 5.8, 5.78, -0.1], ["Al", 0.05, 13.51, -10.62], ["Al", 5.81, 7.73, -2.15], ["Al", 5.81, 5.7, -4.23], ["Al", 7.69, 7.69, -4.22], ["Al", 9.63, 7.71, -6.36], ["Al", 7.72, 9.65, -6.36], ["Al", 1.98, 13.52, -8.51], ["Al", 3.87, 13.5, -10.62], ["Al", 9.65, 7.72, -2.14], ["Al", 9.63, 13.52, -8.51], ["Al", -0.01, 9.67, -2.12], ["Al", -1.92, 11.57, -2.16], ["Al", 0.01, 11.57, -4.3], ["Al", 1.99, 11.57, -6.38], ["Al", 0.02, 13.53, -6.43], ["Al", 0.07, 11.57, -8.53], ["Al", 11.55, 11.58, -4.27], ["Al", 1.9, 7.73, 2.12], ["Al", -0.04, 9.65, 2.13], ["Al", 1.9, 9.66, 0.02], ["Al", 3.85, 9.72, -2.11], ["Al", 1.9, 11.6, -2.12], ["Al", 3.86, 11.6, -4.24], ["Al", 5.79, 11.58, -6.37], ["Al", 3.89, 13.52, -6.39], ["Al", 5.8, 13.51, -8.51], ["Al", 7.72, 13.5, -10.65], ["Al", 5.8, 15.39, -10.66], ["Al", 5.8, 17.36, -8.54], ["Al", -3.81, 13.5, -2.18], ["Al", 13.49, 11.62, -2.16], ["Al", 13.47, 9.62, -4.29], ["Al", 3.85, 7.69, 4.17], ["Al", 5.82, 7.72, 2.06], ["Al", 3.85, 9.68, 2.1], ["Al", 3.87, 7.76, -0.01], ["Al", 5.8, 9.69, -0.03], ["Al", 7.73, 9.67, -2.12], ["Al", 5.8, 11.61, -2.1], ["Al", 7.71, 11.59, -4.24], ["Al", 9.62, 11.59, -6.37], ["Al", 7.71, 13.51, -6.38], ["Al", 0.01, 15.42, -4.27], ["Al", 1.95, 15.44, -6.4], ["Al", 0.02, 17.35, -6.39], ["Al", 1.95, 17.37, -8.5], ["Al", 11.53, 9.66, -2.14], ["Al", 9.63, 11.6, -2.12], ["Al", -1.94, 13.5, -0.02], ["Al", -0.01, 13.5, -2.14], ["Al", -1.92, 15.43, -2.16], ["Al", 11.54, 15.42, -4.24], ["Al", 1.9, 11.55, 2.12], ["Al", -0.06, 13.51, 2.13], ["Al", 1.91, 13.52, 0.03], ["Al", 3.85, 13.51, -2.12], ["Al", 1.93, 15.42, -2.13], ["Al", 3.88, 15.41, -4.25], ["Al", 5.8, 15.44, -6.39], ["Al", 3.89, 17.35, -6.38], ["Al", 5.79, 21.21, -8.51], ["Al", 3.86, 9.62, 6.33], ["Al", 13.48, 15.38, -2.14], ["Al", 3.85, 11.55, 4.24], ["Al", 5.79, 11.56, 2.12], ["Al", 3.88, 13.51, 2.13], ["Al", 5.79, 13.52, 0.01], ["Al", 7.72, 13.51, -2.1], ["Al", 5.8, 15.42, -2.11], ["Al", 7.71, 15.43, -4.24], ["Al", 9.62, 15.43, -6.38], ["Al", 7.72, 17.36, -6.4], ["Al", -1.93, 17.35, -0.02], ["Al", 0.0, 17.33, -2.15], ["Al", 5.77, 11.53, 6.34], ["Al", 0.01, 19.26, -4.26], ["Al", 1.95, 19.25, -6.35], ["Al", 7.66, 13.5, 2.16], ["Al", 9.65, 13.5, 0.05], ["Al", 11.54, 13.5, -2.13], ["Al", 9.63, 15.42, -2.11], ["Al", 3.86, 19.27, -4.24], ["Al", 5.81, 19.26, -6.38], ["Al", 3.93, 21.2, -6.35], ["Al", 7.69, 7.74, -12.75], ["Al", 1.92, 15.48, 2.13], ["Al", -3.88, 5.8, -6.38], ["Al", 1.92, 17.35, -0.02], ["Al", 3.87, 17.33, -2.14], ["Al", 1.93, 19.24, -2.17], ["Al", 9.64, 5.79, -8.52], ["Al", 0.03, 1.92, -2.13], ["Al", -1.94, 3.9, -2.13], ["Al", 1.91, 13.5, 4.26], ["Al", 0.0, 3.88, -4.25], ["Al", 5.77, 15.44, 2.16], ["Al", 0.01, 5.81, -6.37], ["Al", 5.79, 17.34, 0.01], ["Al", 7.73, 17.34, -2.1], ["Al", 1.96, 7.68, -10.61], ["Al", 7.72, 19.28, -4.25], ["Al", 9.63, 19.3, -6.39], ["Al", 7.71, 21.21, -6.4], ["Al", 1.91, 1.91, -0.02], ["Al", 3.79, 1.91, -2.15], ["Al", 1.9, 3.87, -2.13], ["Al", 3.83, 3.86, -4.21], ["Al", 5.79, 3.85, -6.31], ["Al", 3.82, 5.79, -6.33], ["Al", 5.79, 5.78, -8.44], ["Al", 11.52, 17.35, -2.12], ["Al", 5.78, 7.72, -10.62], ["Al", 0.05, 11.54, -12.68], ["Al", 1.95, 11.56, -14.86], ["Al", 7.77, 5.78, -6.35], ["Nb", 3.84, 11.56, 8.46], ["Nb", -3.86, 7.7, -8.54], ["Nb", -1.93, 5.8, -4.25], ["Nb", 0.01, 7.69, -8.52], ["Nb", 1.98, 9.62, -12.73], ["Nb", -0.01, 3.85, 0.0], ["Nb", 1.91, 5.84, -4.21], ["Nb", 3.89, 7.69, -8.45], ["Nb", 5.77, 9.66, -12.75], ["Nb", 3.84, 3.83, -0.03], ["Nb", 7.72, 7.71, -8.5], ["Nb", 1.96, 13.48, -12.73], ["Nb", -1.92, 9.64, -4.3], ["Nb", -0.04, 7.73, 0.03], ["Nb", 1.92, 9.66, -4.24], ["Nb", 3.9, 11.57, -8.48], ["Nb", 5.77, 13.48, -12.77], ["Nb", 5.79, 9.69, -4.22], ["Nb", 7.71, 11.59, -8.51], ["Nb", 7.74, 7.74, -0.03], ["Nb", 9.62, 9.65, -4.25], ["Nb", -1.9, 13.49, -4.34], ["Nb", -0.02, 11.6, 0.01], ["Nb", 1.92, 13.51, -4.28], ["Nb", 3.9, 15.45, -8.53], ["Nb", 1.92, 9.64, 4.22], ["Nb", 3.83, 11.62, 0.02], ["Nb", 5.79, 13.51, -4.24], ["Nb", 7.71, 15.44, -8.55], ["Nb", 5.78, 9.61, 4.2], ["Nb", 7.74, 11.59, 0.03], ["Nb", 9.61, 13.51, -4.24], ["Nb", 3.87, 19.28, -8.5], ["Nb", 0.0, 15.42, 0.01], ["Nb", 1.95, 17.31, -4.26], ["Nb", 3.84, 15.42, 0.02], ["Nb", 5.82, 17.34, -4.25], ["Nb", 7.71, 19.28, -8.56], ["Nb", 5.74, 13.48, 4.25], ["Nb", 7.72, 15.43, 0.06], ["Nb", 9.63, 17.36, -4.25], ["Nb", 11.57, 15.43, 0.03]]}, "notes_on_the_results": {"doubts": ["The perfect crystal has few or slow carriers, which so few k-points sample poorly, so with few or weak defects the value may be off severalfold."]}, "run_times": ["relaxations with the learned potential PET-MAD, and not DFT, 4 runs (192 atoms): 24 to 26 s each on 4 vCPUs (Intel Xeon).", "PBEsol relaxation, in VASP, 4 runs (192 atoms): 387 to 1,205 s each on 32 vCPUs (AMD EPYC, Intel Xeon).", "r²SCAN single point with optical matrix elements, in VASP, 6 runs (192 atoms): 1,126 to 1,937 s each on 32 vCPUs (AMD EPYC, Intel Xeon).", "PBEsol single point with optical matrix elements, in VASP, 6 runs (192 atoms): 732 to 1,859 s each on 32 vCPUs (AMD EPYC, Intel Xeon).", "LDA single point with optical matrix elements, in VASP, 6 runs (192 atoms): 772 to 1,499 s each on 32 vCPUs (AMD EPYC, Intel Xeon)."]}